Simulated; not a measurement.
{"formula": "Nb13Pd3", "space_group": "Amm2", "property": "electric field gradients and quadrupole couplings", "method": {"name": "r²SCAN", "program": "our DFT code", "known_error": "In our tests on 74 crystals, 83 quadrupole couplings of various elements lay typically 10% from the measured ones, and within 25% four times in five, though small ones can be far off."}, "notes": ["The gradients are for atoms at rest. Vzz is the tensor's principal value of largest size. A coupling is the size of eQVzz/h, for the isotope's tabulated quadrupole moment Q (Stone, IAEA, INDC(NDS)-0833, 2021). A site's number counts its element's sites in the structure's order."], "caution": "Some of these results are doubtful; see the notes after them.", "values": {"sites": {"Nb1": {"Vzz_1e21_V_per_m2": 6.76, "asymmetry": 0.46, "Vzz_axis": "along a", "isotope": "93Nb", "quadrupole_coupling_size_MHz": 52.3, "highest_NQR_line_MHz": 8.56}, "Nb2": {"Vzz_1e21_V_per_m2": 1.48, "asymmetry": 0.16, "Vzz_axis": "along b", "isotope": "93Nb", "quadrupole_coupling_size_MHz": 11.4, "highest_NQR_line_MHz": 1.9}, "Nb3": {"Vzz_1e21_V_per_m2": 1.88, "asymmetry": 0.54, "Vzz_axis": "along c", "isotope": "93Nb", "quadrupole_coupling_size_MHz": 14.5, "highest_NQR_line_MHz": 2.36}, "Nb4": {"Vzz_1e21_V_per_m2": 1.97, "asymmetry": 0.66, "Vzz_axis": "towards a neighbouring Nb", "isotope": "93Nb", "quadrupole_coupling_size_MHz": 15.3, "highest_NQR_line_MHz": 2.45}, "Nb5": {"Vzz_1e21_V_per_m2": -0.82, "asymmetry": 0.52, "Vzz_axis": "along a", "isotope": "93Nb", "quadrupole_coupling_size_MHz": 6.35, "highest_NQR_line_MHz": 1.03}, "Nb6": {"Vzz_1e21_V_per_m2": 6.4, "asymmetry": 0.25, "Vzz_axis": "at 54° to its shortest bond (to Nb)", "isotope": "93Nb", "quadrupole_coupling_size_MHz": 49.5, "highest_NQR_line_MHz": 8.21}, "Nb7": {"Vzz_1e21_V_per_m2": 8.92, "asymmetry": 0.16, "Vzz_axis": "at 52° to its shortest bond (to Nb)", "isotope": "93Nb", "quadrupole_coupling_size_MHz": 69.1, "highest_NQR_line_MHz": 11.5}, "Pd1": {"Vzz_1e21_V_per_m2": 1.92, "asymmetry": 0.45, "isotope": "105Pd", "quadrupole_coupling_size_MHz": 30.7, "highest_NQR_line_MHz": 8.88}, "Pd2": {"Vzz_1e21_V_per_m2": 6.85, "asymmetry": 0.1, "isotope": "105Pd", "quadrupole_coupling_size_MHz": 109, "highest_NQR_line_MHz": 32.7}}}, "structure": {"cell": {"a": 6.617, "b": 9.267, "c": 9.095}, "sites": [["Nb", "2a", 0, 0, 0], ["Nb", "2a", 0, 0, 0.4971], ["Nb", "2b", 0.5, 0, 0.5093], ["Nb", "4c", 0.2506, 0, 0.7508], ["Nb", "4d", 0, 0.2433, 0.7495], ["Nb", "4e", 0.5, 0.2419, 0.2459], ["Nb", "8f", 0.2482, 0.2496, 0.5021], ["Pd", "2b", 0.5, 0, 0.9936], ["Pd", "4c", 0.248, 0, 0.2555]], "relaxed_in": "r²SCAN", "starting_structure": "a calculated one from the Alexandria database"}, "ground_state": {"method": "r²SCAN", "program": "our DFT code", "energy_above_hull_meV_per_atom": 35, "magnetic_order": "none"}, "notes_on_the_results": {"notes": ["At Nb5, a coarser mesh of k-points changes the gradient by 5%.", "By Löwdin's projections, Nb1's d orbitals hold 4.33 electrons, and dxy + dx²−y² − (dxz + dyz)/2 − dz² is 0.00, with z along the axis of Vzz; Nb6's d orbitals hold 4.31 electrons, and dxy + dx²−y² − (dxz + dyz)/2 − dz² is +0.01, with z along the axis of Vzz; Nb7's d orbitals hold 4.36 electrons, and dxy + dx²−y² − (dxz + dyz)/2 − dz² is +0.02, with z along the axis of Vzz. These counts move charge from anions to cations, so they compare only between sites with like neighbours, and to about 0.03 electron. A positive imbalance makes Vzz more positive, but uneven p orbitals, which aren't counted, often outweigh it.", "The gradient at Pd1 and Pd2 is what is left of large parts that cancel. In our repeats of gradients over 0.3 × 10²¹ V/m² that passed our other checks, our DFT code's and VASP's sizes differed by over a quarter at 3 of 36 sites of Pd and 12 of 55 of Pt.", "At Pd1 and Pd2, a coarser mesh of k-points may change the gradient by up to a quarter, or by 0.04 × 10²¹ V/m² where it is small."]}, "run_times": {"this_property": ["Our DFT code, r²SCAN single point with electric field gradients, 2 runs (16 atoms): 21 s (320 k-points) and 47 s (700 k-points) on 16 vCPUs (AMD EPYC).", "Our DFT code, r²SCAN single point (16 atoms, 320 k-points): 26 s on 16 vCPUs (AMD EPYC).", "Together these used 25 vCPU-minutes."]}}